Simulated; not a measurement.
{"formula": "Ti10FeSb5", "space_group": "I422", "property": "altermagnetism and spin splitting", "method": {"name": "r²SCAN", "program": "dft", "known_error": "Its classing of a given order agreed with a second analysis for all 137 antiferromagnets in our tests, so it is as sure as the calculated order and structure."}, "notes": ["In the calculated order, spins are parallel out to 5.24 Å, and opposed in half of the Fe–Fe pairs at 7.85 Å and in 2/3 at 10.47 Å. The real crystal's pattern can be another.", "The values leave out spin–orbit coupling.", "The remaining notes are on the crystal's structure and ground state.", "r²SCAN can give a metal moments that are too large, or that the real one lacks, and can choose the wrong order."], "structure": {"cell": {"a": 10.464, "c": 5.237}, "sites": [["Ti", "4c", 0, 0.5, 0], ["Ti", "16k", 0.0756, 0.2186, 0.2395], ["Fe", "2a", 0, 0, 0], ["Sb", "2b", 0, 0, 0.5], ["Sb", "8j", 0.1634, 0.6634, 0.25]], "relaxed_in": "r²SCAN", "starting_structure": "a calculated one from the Materials Project"}, "values": {"is_altermagnet": false, "largest_spin_moment_within_a_sphere_μB": 2.51}, "ground_state": {"method": "r²SCAN", "program": "dft", "energy_above_hull_meV_per_atom": 0, "magnetic_order": "antiferromagnetic"}, "notes_on_the_results": {"notes": ["It isn't an altermagnet, since a translation takes one spin's atoms to the other's, which makes the two spins' bands the same at every k-point. None of the orders that were searched is one."]}}